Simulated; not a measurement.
{"formula": "Ba2CaCrN4", "space_group": "Pmmn", "property": "effective masses", "method": {"name": "r²SCAN without spin–orbit coupling or phonons, as the bare bands' conductivity masses, averaged over each edge's carriers at 300 K", "program": "The DFT code and BoltzTraP2 26.3.1", "known_error": "We have no test on the edges of a gap that may lie between d levels, whose masses depend strongly on the functional."}, "notes": ["A carrier's mass is the harmonic mean over directions.", "The distance to the next band is the least at one k-point, among the states within 0.1 eV of the edge.", "Coordinates of k are in the reciprocal axes of the conventional cell."], "caution": "Some of these results are doubtful; see the notes after them.", "structure": {"origin_choice": 2, "cell": {"a": 5.958, "b": 7.669, "c": 6.284}, "sites": [["Ba", "4e", 0.25, 0.0046, 0.231], ["Ca", "2a", 0.25, 0.25, 0.7653], ["Cr", "2b", 0.25, 0.75, 0.8057], ["N", "4e", 0.25, 0.5574, 0.6605], ["N", "4f", 0.5172, 0.25, 0.024]], "relaxed_in": "r²SCAN", "starting_structure": "a calculated one from the Alexandria database"}, "values": {"electron_mass_mₑ": 0.99, "electron_masses_by_direction_mₑ": {"along a": 0.54, "along b": 1.1, "along c": 3.8}, "electron_density_of_states_mass_mₑ": 1.5, "effective_density_of_conduction_states_at_300_K_per_cm3": 4.6e+19, "conduction_bottom_at": "Γ", "distance_to_the_next_conduction_band_eV": 0.43, "hole_mass_mₑ": 1.4, "hole_masses_by_direction_mₑ": {"along b": 0.59, "along c": 3.6, "along a": 6.8}, "hole_density_of_states_mass_mₑ": 2.5, "effective_density_of_valence_states_at_300_K_per_cm3": 9.8e+19, "valence_top_at": "zone-boundary point k = (0, 0, 0.5)", "distance_to_the_next_valence_band_eV": 0.24}, "ground_state": {"method": "r²SCAN", "program": "dft", "energy_above_hull_meV_per_atom": 96, "magnetic_order": "none"}, "notes_on_the_results": {"notes": ["The gap of these bands, 1.07 eV, is well under HSE06's with spin–orbit coupling, 1.80, but HSE06 can overstate the gaps of such compounds, so either may be the nearer.", "The remaining notes are on the crystal's structure and ground state.", "At its size, the gap in r²SCAN is typically 20 to 40% too narrow, by our tests, and can be under half the real one."]}, "run_times": {"this_property": ["r²SCAN single point with band energies, 5 runs (16 atoms, 36 k-points): from 6 s (bands at 45 k-points) to 22 s (bands at 320 k-points) on 16 vCPUs (AMD EPYC), summing to 71 s.", "BoltzTraP2, band interpolation and Boltzmann transport (16 atoms, 5 bands, 480 irreducible k-points): 4 s on 4 vCPUs (AMD EPYC).", "Together these used 19 vCPU-minutes."]}}